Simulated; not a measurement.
{"formula": "La2YAg", "space_group": "Imm2", "property": "electric field gradients and quadrupole couplings", "method": {"name": "r²SCAN", "program": "dft", "known_error": "In our tests on 74 crystals, 83 quadrupole couplings of various elements lay typically 10% from the measured ones, and within 25% four times in five, though small ones can be far off."}, "notes": ["The gradients are for atoms at rest. Vzz is the tensor's principal value of largest size. A coupling is the size of eQVzz/h, for the isotope's tabulated quadrupole moment Q (Stone, IAEA, INDC(NDS)-0833, 2021). A site's number counts its element's sites in the structure's order."], "caution": "Some of these results are doubtful; see the notes after them.", "structure": {"cell": {"a": 3.837, "b": 5.617, "c": 11.656}, "sites": [["La", "2a", 0, 0, 0], ["La", "2b", 0, 0.5, 0.2126], ["Y", "2a", 0, 0, 0.4252], ["Ag", "2b", 0, 0.5, 0.7266]], "relaxed_in": "r²SCAN", "starting_structure": "a calculated one from the Alexandria database"}, "values": {"sites": {"La1": {"Vzz_1e21_V_per_m2": 12.1, "asymmetry": 0.32, "Vzz_axis": "along b", "isotope": "139La", "quadrupole_coupling_size_MHz": 60.1, "highest_NQR_line_MHz": 12.7}, "La2": {"Vzz_1e21_V_per_m2": -6.12, "asymmetry": 0.57, "Vzz_axis": "along b", "isotope": "139La", "quadrupole_coupling_size_MHz": 30.5, "highest_NQR_line_MHz": 6.31}, "Y": {"Vzz_1e21_V_per_m2": 10.1, "asymmetry": 0.24}, "Ag": {"Vzz_1e21_V_per_m2": -4.42, "asymmetry": 0.34}}}, "ground_state": {"method": "r²SCAN", "program": "dft", "energy_above_hull_meV_per_atom": 66, "magnetic_order": "none"}, "notes_on_the_results": {"notes": ["At Y and Ag, a coarser mesh of k-points may change the gradient by up to a quarter, or by 0.04 × 10²¹ V/m² where it is small."]}, "run_times": {"this_property": ["r²SCAN single point with electric field gradients, 2 runs (4 atoms): 22 s (3,000 k-points) and 74 s (8,232 k-points) on 16 vCPUs (Intel Xeon)."]}}